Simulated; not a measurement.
{"formula": "LaNiPdGa2", "space_group": "P4/nmm", "property": "plasma frequency and Fermi velocity", "method": {"name": "r²SCAN", "program": "The DFT code and BoltzTraP2 26.3.1", "known_error": "In our tests on 28 metals, its plasma frequencies missed the measured ones by 13% in the median and were mostly too high, most of all in the magnets Fe and FeSn, at 1.7 and 2.6 times the measured."}, "notes": ["BoltzTraP2 interpolated the bands from 288 irreducible k-points. The sums over the Fermi surface are at 300 K, without spin–orbit coupling. The plasma frequency is Drude's, unscreened. All electrons are taken to have one mean free path λ, which isn't calculated. Correlations that make electrons heavier are left out."], "structure": {"origin_choice": 2, "cell": {"a": 4.343, "c": 9.835}, "sites": [["La", "2c", 0.25, 0.25, 0.2386], ["Ni", "2a", 0.75, 0.25, 0], ["Pd", "2c", 0.25, 0.25, 0.6365], ["Ga", "2b", 0.75, 0.25, 0.5], ["Ga", "2c", 0.25, 0.25, 0.8948]], "relaxed_in": "r²SCAN", "starting_structure": "a calculated one from the Open Quantum Materials Database"}, "values": {"plasma_frequency_eV": 4.16, "rms_fermi_velocity_1e5_m_per_s": 4.47, "resistivity_times_mean_free_path_1e-16_ohm_m2": 13.7, "lowest_plasma_frequency_eV": 2.87, "highest_plasma_frequency_eV": 4.68, "resistivity_times_mean_free_path_along_best_axis_1e-16_ohm_m2": 10.9, "resistivity_times_mean_free_path_along_worst_axis_1e-16_ohm_m2": 27.4}, "ground_state": {"method": "r²SCAN", "program": "dft", "energy_above_hull_meV_per_atom": 14, "magnetic_order": "none"}, "notes_on_the_results": {"notes": ["The plasma frequency is 4.68 eV in the ab plane and 2.87 along c, with a root mean square of 4.16. On their own k-mesh, these sums have 0.62 states per eV and atom at the Fermi level.", "The resistivity times λ is 10.9 × 10⁻¹⁶ Ω m² in the ab plane and 27.4 along c, with a harmonic mean of 13.7.", "The remaining notes are on the crystal's structure and ground state.", "Another structure of this formula, one built by analogy with a form of LaPdPtGa₂, in space group P4/nmm too but with its atoms arranged differently, lies 8 meV per atom below the crystal."]}, "run_times": {"this_property": ["r²SCAN single point with band energies (10 atoms, 256 k-points, bands at 50 k-points): 18 s on 4 vCPUs (Intel Xeon).", "r²SCAN single point with band energies, 4 runs (10 atoms, 256 k-points): from 12 s (bands at 126 k-points) to 32 s (bands at 320 k-points) on 16 vCPUs, summing to 71 s.", "BoltzTraP2, band interpolation and Boltzmann transport, 3 runs (10 atoms, 8 bands): from 4 s (50 irreducible k-points) to 5 s (288 irreducible k-points) on 4 vCPUs (AMD EPYC), summing to 13 s.", "Together these used 21 vCPU-minutes."]}}